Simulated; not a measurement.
{"formula": "BiSiTe3", "space_group": "P-31m", "property": "point defect", "of": {"defect": "F on Te's site"}, "method": {"name": "r²SCAN+rVV10 supercell at one k-point, searched from several starting structures in PBEsol, corrected for its size, and set against HSE06's band edges", "program": "VASP 6.6.1, with our DFT code for the band edges and the permittivity, and pydefect 0.10.1 for the correction", "known_error": "Twenty donors' levels were 0.15 eV from measured ones on average, but the seven deeper than 0.1 eV were 0.4 off and the worst 1.4; formation energies were 0.5 eV off for Schottky and Frenkel pairs, nearly all in halides, and a like calculation of neutral oxygen vacancies was 0.8 eV off."}, "notes": ["Charges from +1 to −1 were calculated, in a supercell of 50 atoms whose images lie 10.3 Å apart. There, at one mean-value k-point, away from Γ, VASP relaxed ten defect structures with PBEsol, and then, with r²SCAN+rVV10, the best at each charge that the defect held. A relaxation stops, often at its first step in the second functional, once it is predicted to gain under 4 meV more in the first or 8 meV in the second, and that gain is counted. One that runs out of steps may have up to 50 meV left. The size correction (after Kumagai and Oba) uses a static permittivity of 10 to 34 by axis.", "F₂ is taken as no richer than at 1000 K and 1 bar, and all else is at 0 K.", "Only the nearest neighbours are listed, so longer bonds may be left out.", "The remaining notes are on the crystal's structure and ground state.", "The ground state's two gaps alone don't show whether spin–orbit coupling has inverted the bands.", "Without spin–orbit coupling, the gap in r²SCAN+rVV10 of a compound of Pb, Bi or Po can be far wider than the real one, as it is in PbTe and Bi₂Te₃.", "With spin–orbit coupling a gap in r²SCAN+rVV10 is usually too narrow, unless the bands are inverted, so it needn't be nearer the real one than the gap without."], "caution": "Some of these results are doubtful; see the notes after them.", "values": {"host_band_gap_eV": 1.18, "stable_charges": [1, 0], "further_charges_may_be_stable": true, "transition_levels": [{"charges": "+1/0", "above_valence_band_eV": null, "below_conduction_band_eV": null}], "formation_energy_with_fermi_level_at_valence_band_top_eV": {"+1": 0.75, "0": null, "-1": 2.91}, "formation_energy_with_fermi_level_in_mid_gap_eV": 1.34, "growth_for_these_energies": {"favours_the_defect": "most", "chemical_potentials_from_elements_at_0_K_eV": {"F": -4.25, "Te": -0.29}, "in_equilibrium_with": ["elemental Si", "solid Bi₂Te₃ from the Materials Project", "solid SiF₄ from the Materials Project"]}, "unpaired_electrons": {"+1": 0, "0": 1}}, "structure": {"cell": {"a": 7.294, "c": 7.306}, "sites": [["Bi", "2c", "1/3", "2/3", 0], ["Si", "2e", 0, 0, 0.1584], ["Te", "6k", 0.3265, 0, 0.2725]], "relaxed_in": "r²SCAN+rVV10", "starting_structure": "a calculated one, made by putting other elements into a structure from the Materials Project or the Crystallography Open Database and relaxing it with the learned potential PET-OMat"}, "ground_state": {"method": "r²SCAN+rVV10", "program": "our DFT code", "energy_above_hull_meV_per_atom": 0, "magnetic_order": "none"}, "notes_on_the_results": {"notes": ["Aligned by the mean electrostatic potential, HSE06's valence-band top lies 0.16 eV below r²SCAN+rVV10's, and its conduction-band bottom 0.08 eV above r²SCAN+rVV10's, whose gap is 0.94 eV with the supercell's settings. These values leave out spin–orbit coupling, which narrows the ground state's gap by 0.71 eV. Unless it is said below, a deep level stays put while those edges move, so its depth changes by that edge's shift.", "It isn't known whether the defect can turn negative.", "At a charge of +1, it has 1 Si at 1.65 Å, where Te had 1 Si at 2.52 Å, and lies 1.0 Å off the site. At a charge of 0 the defect has the localised electron. It is shared by two Bi, which close from 4.35 to 3.80 Å and hold 26% and 21% of its orbital.", "At a charge of −1 it or the atoms near it can rearrange, but the best such structure that was found misses being stable by 0.32 eV where it comes nearest: it has 2 Bi at 2.35 Å and 1 Si at 2.86 Å, where Te had 1 Si at 2.52 Å, and lies 1.3 Å off the site.", "The following capture's numbers are only for information, and aren't settled, since the energy of one of its two charges isn't. At a charge of 0 the defect can capture a hole from the valence-band top, which frees 0.66 eV. The atoms then move, by 8.0 amu^½ Å in mass-weighted distance, and give 0.41 eV to phonons, so the emission peaks at 0.26 eV. Of that relaxation, 0.06 eV is the correction for the cell's size, mostly for the ions' polarisation beyond it. The motion and its forces are only those within the cell. By the forces that set off that motion, the phonons' mean energy is 12 meV, and so the Huang–Rhys factor is 34. That makes the band 0.16 eV wide at half its height in the cold, and 0.34 eV at 300 K. The two states' parabolas cross 0.04 eV up, which is the classical barrier to capture without light. Any error in HSE06's gap passes into these energies.", "At a charge of 0 the electron is loosely trapped. In our tests such ones came out up to 1.1 eV deeper than in HSE06, so that charge's energy and levels aren't settled.", "These numbers aren't settled, and are only for information. With the Fermi level at the valence-band top, the formation energy came out at 1.42 eV at a charge of 0. A localised carrier's energy is from an orbital of the distorted cell without it, and moves with its band edge from r²SCAN to HSE06. Counted from the valence-band top, the runs put the level (+1/0) at 0.66 eV."]}, "run_times": {"this_property": ["Our DFT code, r²SCAN single point, 2 runs (10 atoms): 8 s (4×4×4 k-mesh) and 16 s (5×5×5 k-mesh) on 4 vCPUs (Intel Xeon).", "Our DFT code, r²SCAN single point with band energies, 3 runs (10 atoms, 4×4×4 k-mesh): from 8 s (bands at 10 k-points) to 12 s (bands at 34 k-points) on 4 vCPUs, summing to 29 s.", "Our DFT code, HSE06 single point with band energies (10 atoms, 4×4×4 k-mesh, bands at 2 k-points): 2.0 min on 16 vCPUs (Intel Xeon).", "Our DFT code, r²SCAN DFPT Γ-point phonons, permittivity and Born charges with their ground state (10 atoms, 81 k-points, 375-point k-mesh for the density and further k-points of its own for the field's response): 5.4 min on 4 vCPUs (AMD EPYC).", "pydefect, finite-size charge corrections, 24 runs: 2 to 3 s each on 4 vCPUs, summing to 67 s.", "Its runs, timed or not, include those on the perfect crystal, and any on an element, but not those behind its hull of competing phases."]}}